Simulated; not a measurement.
{"fragment": "Al(Me-amd)", "formula": "AlC4H9N2", "abbreviations": {"Me-amd": "N,N'-dimethylacetamidinate, C4H9N2"}, "face": "RuAl(100)", "about": "Part of a network of reactions for the thermal atomic layer deposition of RuAl on itself. The slab was cut from the crystal at rev-vdW-DF2's lattice (a = 2.993 Å), and is 8.8 Å thick, with its lowest 57% of atoms held and Al outermost. In rev-vdW-DF2 it had the lowest surface energy of 8 endings of 5 low-index faces that aren't polar, each in its smallest cell, at chemical potentials midway between those of the film's equilibria with its two neighbouring solids. In rev-vdW-DF2's tests of this slab with Cl, CO and an adatom, a finer k-mesh than the energies' moved an energy of adsorption by up to 0.02 eV (0.9%), a wider cell (where the site was the same) by 0.02 eV (0.9%), and more held layers by 0.02 eV (1.2%), where the percentages are of those energies' mean size.", "method": "Plane-wave PAW DFT. rev-vdW-DF2 made the structures and vibrations, from starts that learned potentials proposed, and r²SCAN+rVV10, optB88-vdW and RPBE are single points on those structures. optB88-vdW is close kin to rev-vdW-DF2, so their agreement shows little, and RPBE has no dispersion, so it binds large fragments too weakly. A star marks what is adsorbed. Each fragment is alone in its cell on a clean face, where a film that grows is crowded and rough. Energies are electronic, with no zero-point energy unless they say so. The slab is Al48Ru36, with its lowest 48 atoms held, in a cell of 1.07 nm² by 27.5 Å, with a dipole correction. Its k-mesh is 2×2 shifted for structures and 3×3 for energies, which are extrapolated from a Gaussian smearing of 0.2 eV. Each energy had a search for lower electronic states. rev-vdW-DF2's also tested for a magnet, and the other methods have spin only where it found one. Free molecules and solids were relaxed in rev-vdW-DF2 too, in cells and meshes of their own, and each method has one cutoff for them and the slab. Atoms count as bonded within 1.22 times the sum of their covalent radii plus 0.1 Å, and hollows of different stacking aren't told apart. Wavenumbers are with the slab held still, so by the reduced mass the stretch of a bond to one of its atoms is too low, by up to about half where that atom is much the lighter.", "search": "The learned potential PET-MAD relaxed 112 starts, which were made by docking it at random sites. It then tried 96 changes to the lowest. Another learned potential relaxed 144 more starts. DFT relaxed 3 of the proposed structures.", "known_errors": ["Against 9 binding energies of H, O and small molecules on Ru, Rh and Ir, derived from measurements, the mean absolute error was 0.33 eV (29% of the mean size) in rev-vdW-DF2, 0.49 (43%) in r²SCAN+rVV10, 0.33 (29%) in optB88-vdW and 0.29 (25%) in RPBE. In rev-vdW-DF2, all of them were too strong. RPBE's error is mostly that of NH₃ and two alkanes, which it binds too weakly or not at all. In rev-vdW-DF2, 7 differences between them of over 0.2 eV (0.61 on average) were 25% off, and 100% had the right sign. So rev-vdW-DF2 missed our pass mark (0.2 eV and 25%, with differences under 50% off and 85% right in sign). Trends between faces are barely tested. No measured case had a halogen, a precursor or a large ligand, or was on Mo or a compound.", "In all 26 whole reactions that were checked against tabulated enthalpies (of metal halides, carbonyls and RuO₄), all four methods put the way from the gaseous precursor to the film too far uphill, by a mean 1.6 to 1.9 eV a molecule (47% to 57% of the mean size). Their spread doesn't show this error, and how it's shared among the steps is unknown.", "A random 75 early fragments were searched again, about three times as hard and from another seed. In rev-vdW-DF2 that found a state over 0.1 eV lower (3% of a mean formation energy) in 6 of them, by at most 0.8 eV. The larger ones among them had had about 50 to 65 starts on PET-MAD, where later ones have 112."], "formation_energy_eV": {"reaction": "Al(solid) + 4 CH4(g) + 2 NH3(g) → Al(Me-amd)* + 6.5 H2(g)", "rev-vdW-DF2": 3.0, "r²SCAN+rVV10": 3.95, "optB88-vdW": 2.65, "RPBE": 5.15, "range": "2.50 eV, 68% of their mean size (1.30 eV without RPBE)", "signs": "agree"}, "in_rev-vdW-DF2": {"bonded": "Al to 3 Al; N to 1 Al (×2); C to 1 Al", "bonds_to_the_slab_Å": {"Al1–Al(s)": [2.53, 3.1, 3.11], "N6–Al(s)": [2.05], "C7–Al(s)": [2.04], "N12–Al(s)": [2.05]}, "own_bonds_Å": {"Al1–N6": 1.96, "C2–N6": 1.47, "Al1–C7": 2.5, "N6–C7": 1.55, "C7–C8": 1.52, "Al1–N12": 1.96, "C7–N12": 1.55, "N12–C13": 1.47}, "bader_charge_e": -1.76, "bader_charges_e": {"Al1": 0.75, "C2": 0.32, "N6": -1.48, "C7": -0.09, "C8": 0.02, "N12": -1.48, "C13": 0.32}, "work_function_eV": {"clean": 3.36, "with_it": 3.34}, "largest_move_of_a_slab_atom_Å": 0.28, "poses_and_their_eV_above_it_on_the_structures_mesh": [["Al to 3 Al; N to 1 Al (×2); C to 1 Al", 0.0], ["Al to 4 Al and 1 Ru; N to 1 Al (×2)", 0.02], ["Al to 4 Al and 1 Ru; N to 1 Al; C to 1 Al; N to 2 Al", 0.44]], "structure_Å": "Al1 0.00 0.00 2.32; C2 1.85 2.22 3.10; H3 2.72 1.55 3.10; H4 1.44 2.24 4.12; H5 2.21 3.24 2.86; N6 0.89 1.73 2.10; C7 -0.49 2.43 2.00; C8 -0.70 3.46 3.09; H9 0.04 4.27 2.99; H10 -0.62 3.07 4.13; H11 -1.69 3.93 2.99; N12 -1.49 1.25 2.09; C13 -2.57 1.33 3.10; H14 -3.29 2.13 2.86; H15 -2.19 1.50 4.12; H16 -3.12 0.38 3.10; Al(s) -2.16 0.75 0.22; Al(s) 0.22 -1.09 0.05; Al(s) 1.70 1.52 0.22; Al(s) -0.63 3.14 0.09"}, "run_times": ["a search for a fragment's poses with the learned potential PET-MAD (100 atoms): 986 s on 16 vCPUs (Intel Xeon).", "relaxations with a learned potential, and not DFT (100 atoms): 25 s on one shared H100.", "rev-vdW-DF2 relaxation of a slab, 4 runs (84 to 100 atoms): 28 to 723 s each on 16 vCPUs (AMD EPYC, Intel Xeon).", "rev-vdW-DF2 single point on a slab, with a search for lower electronic states, 4 runs (84 to 100 atoms): 16 to 1,673 s each on 16 vCPUs (AMD EPYC, Intel Xeon).", "r²SCAN+rVV10 single point on a slab, with a search for lower electronic states, 2 runs (84 to 100 atoms): 105 to 411 s each on 16 vCPUs (AMD EPYC, Intel Xeon).", "optB88-vdW single point on a slab, with a search for lower electronic states, 2 runs (84 to 100 atoms): 30 to 496 s each on 16 vCPUs (AMD EPYC, Intel Xeon).", "RPBE single point on a slab, with a search for lower electronic states, 2 runs (84 to 100 atoms): 25 to 32 s each on 16 vCPUs (AMD EPYC).", "rev-vdW-DF2 force constants of an adsorbate by finite differences in the DFT code, 3 runs (100 atoms): 364 to 1,287 s each on 16 vCPUs (AMD EPYC, Intel Xeon)."]}